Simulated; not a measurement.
{"formula": "C4H3KN2O2S", "space_group": "P2/c", "property": "orbital make-up of the electronic states", "method": {"name": "r²SCAN+rVV10, with Löwdin's projections of the states", "program": "our DFT code", "known_error": "In our tests on 61 crystals, our DFT code and VASP agreed within 0.05 eV on a centre and 1 point on a share nine times in ten, but another choice of orbitals often changes a share by 10 to 60% of itself, and typically moves a centre by 0.1 eV, or by 0.3 for an early metal's d and 0.7 for a metal's p."}, "notes": ["Our DFT code projects the states on free atoms' orbitals, made orthogonal by Löwdin's method, and our own script averages over energy, so counts and shares are approximate.", "A shell's centre is the mean energy of the middle 80% of its filled states, over all its element's atoms, and its marks are the means around their 10% and 90% points. Its count includes its share of the bonds, so a formally empty shell has one too.", "Energies are from the valence-band top, and states are counted down to −12 eV, or −17 for K 3p. A shell may have gaps between its marks, so its centre is a mean and needn't be a level. Weight in a distant band can pull a mark far out, and the centre too.", "The shares of the highest filled and the lowest empty state are means over any states that are degenerate with them. Those within 0.3 eV can differ, since a flatter band nearby can outweigh that state.", "The rest of the states lies in shells that aren't named, such as most elements' outer s, or in no orbital, as between the atoms. Most metals' empty p shells aren't projected on, so their neighbours' counts and shares take in part of that weight.", "The remaining notes are on the crystal's structure and ground state.", "The gap in r²SCAN+rVV10 is typically 20 to 30% too narrow, by our tests."], "caution": "Some of these results are doubtful; see the notes after them.", "values": {"filled_shells": {"K 3p": {"electrons_per_atom": 6.0, "centre_eV": -12.39, "lower_mark_eV": -12.5, "upper_mark_eV": -12.2}, "C 2p": {"electrons_per_atom": 2.3, "centre_eV": -6.08, "lower_mark_eV": -10.5, "upper_mark_eV": -1.3}, "O 2p": {"electrons_per_atom": 4.7, "centre_eV": -3.62, "lower_mark_eV": -7.1, "upper_mark_eV": -1.2}, "N 2p": {"electrons_per_atom": 3.7, "centre_eV": -6.67, "lower_mark_eV": -11.4, "upper_mark_eV": -1.7}, "H 1s": {"electrons_per_atom": 0.6, "centre_eV": -7.52, "lower_mark_eV": -10.7, "upper_mark_eV": -4.9}, "S 3p": {"electrons_per_atom": 4.4, "centre_eV": -1.49, "lower_mark_eV": -5.1, "upper_mark_eV": -0.3}}, "shares_within_0.3_eV_of_the_valence_band_top_percent": {"S 3p": 49, "C 2p": 29, "N 2p": 11, "O 2p": 9, "the rest": 2}, "shares_within_0.3_eV_of_the_conduction_band_bottom_percent": {"C 2p": 57, "N 2p": 17, "S 3p": 13, "O 2p": 4, "H 1s": 1, "the rest": 9}, "shares_of_the_highest_filled_state_percent": {"S 3p": 53, "C 2p": 28, "N 2p": 11, "O 2p": 7, "the rest": 2}, "shares_of_the_lowest_empty_state_percent": {"C 2p": 56, "N 2p": 15, "S 3p": 14, "O 2p": 5, "the rest": 10}}, "structure": {"cell": {"a": 11.184, "b": 3.77, "c": 14.458, "beta": 97.35}, "sites": [["K", "2e", 0, 0.0691, 0.25], ["K", "2f", 0.5, 0.6206, 0.25], ["C", "4g", 0.1452, 0.4379, 0.4237], ["C", "4g", 0.247, 0.3962, 0.3778], ["C", "4g", 0.2504, 0.1456, 0.5599], ["C", "4g", 0.3505, 0.2278, 0.4216], ["O", "4g", 0.0473, 0.4202, 0.889], ["O", "4g", 0.4462, 0.1712, 0.3863], ["N", "4g", 0.1521, 0.3049, 0.5143], ["N", "4g", 0.3468, 0.1139, 0.513], ["H", "4g", 0.0783, 0.3427, 0.5496], ["H", "4g", 0.2457, 0.5027, 0.3082], ["H", "4g", 0.4232, -0.0058, 0.5475], ["S", "4g", 0.2541, -0.0117, 0.6693]], "relaxed_in": "r²SCAN+rVV10", "starting_structure": "a measured one from the Crystallography Open Database"}, "ground_state": {"method": "r²SCAN+rVV10", "program": "our DFT code", "energy_above_hull_meV_per_atom": 85, "magnetic_order": "none"}, "notes_on_the_results": {"notes": ["What a shell has below the lowest energy that is counted, as in the 2s bands of N, O and F, is left out, so its count can be short. That limit may run through a band here, so the marks and centres of C 2p, N 2p and H 1s may depend on it.", "The highest energy at which K 3p holds most of the states is −12.18 eV, and the next band begins 0.45 eV above that."]}, "run_times": {"this_property": ["Our DFT code, r²SCAN+rVV10 single point with density of states (52 atoms, 63 k-points, 300-point k-mesh for the density of states): 1.8 min on 16 vCPUs (AMD EPYC)."]}}